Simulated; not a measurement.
{"formula": "CaCr2O4", "space_group": "Fd-3m", "property": "magnetocrystalline anisotropy and orbital moments", "method": {"name": "r²SCAN with spin–orbit coupling, by second variation with a local stand-in for r²SCAN's exchange–correlation kernel in the spins' response", "program": "dft", "known_error": "We haven't tested its orbital moments against measurements."}, "notes": ["The crystal and its order are cubic, so to second order in the coupling no direction is favoured. The fourth-order constant that is left isn't calculated.", "Orbital moments are means over a site's atoms, within atomic spheres, in second variation, and positive where parallel to the atom's spin.", "The finest k-mesh has 64 points, with 98 empty bands and a smearing of 0.05 eV.", "The remaining notes are on the crystal's structure and ground state.", "In our tests on oxides, the gap in r²SCAN with a U missed measured ones by 0.5 eV on average, and was about as often too wide as too narrow.", "r²SCAN+U can choose the wrong magnetic order, or give one to a crystal that really has none."], "structure": {"origin_choice": 2, "cell": {"a": 8.694}, "sites": [["Ca", "8a", 0.125, 0.125, 0.125], ["Cr", "16d", 0.5, 0.5, 0.5], ["O", "32e", 0.2692, 0.2692, 0.2692]], "relaxed_in": "r²SCAN+U (U = 1 eV on Cr)", "starting_structure": "a calculated one from the Open Quantum Materials Database"}, "values": {"anisotropy_constant_MJ_per_m3": null, "spin_magnetisation_T": 0.85, "orbital_moments_μB": {"spins along a": {"Cr": -0.025}}}, "ground_state": {"method": "r²SCAN+U", "program": "dft", "energy_above_hull_meV_per_atom": 67, "magnetic_order": "ferromagnetic"}, "notes_on_the_results": {"notes": ["Spin–orbit coupling is added to the collinear state by second variation. In r²SCAN the spin moments within atomic spheres are Cr 2.49 μB. This calculation leaves out the U, so its moments and gap differ from the ground state's. Without spin–orbit coupling, and on a rough k-mesh, the gap is about 2.2 eV.", "The remaining notes are on the crystal's structure and ground state.", "The crystal lies 67 meV per atom above another structure of this formula, a measured one (COD 2002210) in space group Pnma."]}, "run_times": {"this_property": ["r²SCAN single point with force-theorem magnetic anisotropy (14 atoms, 4×4×4 k-mesh, spin-polarised): 26 s on 4 vCPUs (Intel Xeon)."]}}